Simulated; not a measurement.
{"property": "energy of a planar fault in a random alloy", "host": "InP", "host_structure": "zinc-blende", "alloy": "In(1−x)Ga(x)P at x = 0.75", "fault": "intrinsic stacking fault on (1 1 1)", "series": ["The intrinsic stacking fault on (1 1 1) in zinc-blende In(1−x)Ga(x)P"], "definition": "The energy is the excess over the same cell before it slips, for each unit of area. It's the mean over six planes, each slipped in turn in its three directions, with no atoms changing places, and so with no segregation. The alloy is taken as random, in the host's structure, and needn't be stable so.", "method": "r²SCAN, with plane waves and PAW, in a leaning periodic cell of 144 atoms with no vacuum, and one fault in its 19 Å. The cell is a special quasirandom one of our own making, with as many guests in each plane, annealed so that their pairs, and the changes in those on slipping, are near a random alloy's. Its volume and atoms were relaxed. After each slip the atoms and the cell's height relaxed again. The plane waves faded out smoothly about a cutoff of 360 eV, with Gaussian smearing of 0.02 eV, and energies are taken to zero width. It was relaxed on 2×2×1 k-points, and its energy is on 3×3×1. The DFT code's search for lower electronic states ran on each final structure, and included magnetic ones. HSE06 and PBEsol repeated every slip as single points on r²SCAN's structures, at 300 and 300 eV. The structures were scaled by 0.995 for PBEsol, which brings the pure host to that functional's own volume. HSE06 took the coarser mesh, and its energies add r²SCAN's change from that to the finer one. There is no spin–orbit coupling, and no vibration or temperature. r²SCAN took 3 such cells, from different seeds, and the energy is their mean. The other methods took the first alone, and add r²SCAN's change from that to the mean. The details below are the first's.", "known_errors": "The changes from the pure host missed their check against six measured alloys, of Cu, Ag, Ni and Ge. All fell, as measured, but five fell too far, and the median error was 91% (19 mJ/m²). In Cu that can take the energy below zero, where the measured ones stay positive. The one semiconductor was GeSi, whose measured change is within its own error. Real alloys needn't be random. Denser k-meshes moved three metallic alloys' energies by about 2 mJ/m² or less, which is up to a third of a small one. Six pure metals in this short cell were within 3 mJ/m² of their own records, which is 16% for Ag. Dilute cells from different seeds can be alike, and then understate the error.", "fault_energy_mJ_per_m2": {"r2SCAN": 35.6, "HSE06": 30.0, "PBEsol": 28.1}, "agreement": "The methods agree on the sign. They span 7.5, or 24% of their mean size.", "by_cell_r2SCAN_mJ_per_m2": [36.1, 35.1, 35.7], "by_slip_mJ_per_m2": {"r2SCAN": [28.2, 37.9, 32.0, 36.4, 36.4, 30.3, 43.1, 37.0, 36.4, 35.9, 30.2, 41.3, 25.0, 45.0, 43.7, 40.1, 43.2, 28.2], "HSE06": [23.2, 32.3, 26.7, 30.9, 30.8, 25.3, 36.8, 31.4, 30.5, 29.9, 24.8, 35.1, 20.1, 38.6, 37.5, 34.1, 36.9, 23.0], "PBEsol": [21.3, 30.4, 25.0, 29.1, 29.1, 23.4, 35.0, 29.4, 28.6, 28.3, 23.1, 33.3, 18.2, 37.0, 35.5, 32.2, 35.2, 21.1]}, "standard_deviation_of_single_slips_r2SCAN_mJ_per_m2": 6.0, "at_the_fault_r2SCAN": {"on_the_coarser_mesh_mJ_per_m2": 36.1, "expansion_along_the_normal_ang": 0.028, "bonds_across_a_plane": {"Ga–P": {"count": 27.0, "mean_ang": 2.376}, "In–P": {"count": 9.0, "mean_ang": 2.53}}}, "before_the_slip_r2SCAN": {"a_ang": 5.565, "a_over_the_host's": 0.9422, "bonds_in_the_cell": {"Ga–P": {"count": 216.0, "mean_ang": 2.375}, "In–P": {"count": 72.0, "mean_ang": 2.524}}, "mean_bader_charges_e": {"Ga": 0.92, "In": 0.96, "P": -0.93}, "cell_ang": [[11.806, -6.816, 0.0], [0.0, 13.632, 0.0], [0.0, 0.0, 19.279]], "atoms_ang": ["Ga 2.003 1.166 0.421", "Ga 3.886 4.544 0.425", "Ga 5.871 1.098 0.408", "In 7.808 4.565 0.441", "Ga 9.842 1.063 0.374", "In 0.067 11.350 0.417", "Ga 1.981 7.914 0.407", "Ga 3.952 -2.316 0.416", "Ga 5.869 7.982 0.399", "Ga 7.858 -2.271 0.334", "In 9.863 -5.616 0.397", "Ga 0.042 4.550 0.382", "P 1.966 1.137 2.811", "P 3.964 4.565 2.806", "P 5.806 1.210 2.749", "P 7.887 4.735 2.951", "P 9.928 1.174 2.722", "P -0.001 11.395 2.945", "P 1.951 7.916 2.796", "P 3.783 -2.378 2.786", "P 5.898 7.951 2.795", "P 7.861 -2.423 2.697", "P 9.895 -5.674 2.923", "P 0.142 4.455 2.761", "Ga 3.894 2.315 3.601", "Ga 5.880 5.730 3.657", "In 7.880 2.320 3.664", "Ga 9.879 5.733 3.707", "Ga 0.020 9.103 3.573", "Ga 1.956 -1.101 3.628", "Ga 3.907 9.017 3.565", "In 5.847 -1.163 3.574", "Ga 7.888 -4.616 3.598", "In 9.869 -1.192 3.606", "Ga 0.047 2.261 3.650", "Ga 2.015 5.654 3.572", "P 3.951 2.330 6.000", "P 5.934 5.670 6.045", "P 7.862 2.275 6.193", "P 9.876 5.700 6.061", "P -0.150 9.115 5.925", "P 1.982 -0.968 5.999", "P 3.921 8.943 5.928", "P 5.847 -0.993 6.085", "P 7.979 -4.638 5.973", "P 9.682 -1.223 6.131", "P 0.018 2.307 6.034", "P 2.057 5.591 5.941", "Ga 0.003 0.060 6.832", "Ga 1.984 3.389 6.815", "Ga 3.910 0.122 6.832", "Ga 5.899 3.422 6.853", "Ga 7.806 0.008 6.906", "Ga 9.813 3.459 6.831", "In 0.003 6.765 6.840", "In 1.928 10.253 6.785", "Ga 3.949 6.737 6.785", "In 5.931 -3.412 6.789", "Ga 7.910 6.778 6.817", "Ga 9.839 -3.464 6.850", "P 0.022 0.035 9.217", "P 1.945 3.397 9.208", "P 3.889 0.162 9.205", "P 5.913 3.427 9.238", "P 7.741 -0.053 9.253", "P 9.864 3.510 9.194", "P 0.098 6.724 9.360", "P 1.854 10.169 9.311", "P 3.859 6.737 9.157", "P 5.993 -3.345 9.289", "P 7.993 6.755 9.197", "P 9.841 -3.431 9.236", "Ga 1.931 1.177 10.031", "Ga 3.909 4.499 9.969", "Ga 5.859 1.171 10.045", "Ga 7.900 4.532 10.011", "In 9.817 1.132 10.046", "Ga -0.027 11.428 10.034", "Ga 2.007 7.917 10.044", "In 3.907 -2.209 10.103", "In 5.920 7.912 10.043", "Ga 7.917 -2.272 10.075", "Ga 9.871 -5.680 10.036", "Ga -0.005 4.475 10.047", "P 1.921 1.134 12.421", "P 3.941 4.409 12.322", "P 5.869 1.111 12.434", "P 7.999 4.460 12.401", "P 9.755 1.053 12.554", "P -0.009 11.505 12.402", "P 2.142 8.004 12.387", "P 3.933 -2.215 12.632", "P 5.937 8.086 12.554", "P 7.868 -2.262 12.458", "P 9.812 -5.662 12.428", "P -0.126 4.464 12.422", "Ga 3.888 2.218 13.169", "In 5.931 5.664 13.246", "Ga 7.828 2.216 13.224", "Ga 9.839 5.736 13.224", "In 0.041 9.113 13.239", "Ga 1.939 -1.099 13.259", "Ga 3.985 9.149 13.326", "Ga 5.938 -1.128 13.273", "Ga 7.909 -4.487 13.274", "Ga 9.800 -1.181 13.289", "Ga -0.034 2.247 13.247", "In 1.955 5.641 13.269", "P 3.781 2.313 15.529", "P 5.894 5.818 15.759", "P 7.840 2.134 15.578", "P 9.805 5.820 15.609", "P 0.143 8.990 15.754", "P 1.822 -1.222 15.620", "P 3.964 9.094 15.698", "P 6.014 -1.201 15.645", "P 7.906 -4.479 15.658", "P 9.886 -1.142 15.672", "P -0.014 2.300 15.638", "P 1.994 5.677 15.805", "Ga -0.015 0.048 16.409", "Ga 1.924 3.410 16.475", "In 3.903 -0.039 16.454", "In 5.850 3.403 16.463", "Ga 7.914 -0.061 16.475", "In 9.852 3.410 16.414", "Ga 0.028 6.766 16.525", "Ga 2.017 10.190 16.480", "Ga 3.926 6.862 16.548", "Ga 5.928 -3.425 16.464", "Ga 7.863 6.923 16.429", "Ga 9.861 -3.377 16.448", "P 0.120 0.068 18.770", "P 1.970 3.398 18.867", "P 3.925 -0.043 18.994", "P 5.752 3.323 18.965", "P 7.846 -0.002 18.877", "P 9.822 3.292 18.920", "P 0.022 6.800 18.899", "P 2.105 10.131 18.841", "P 3.935 6.802 18.925", "P 5.907 -3.402 18.858", "P 7.778 6.910 18.785", "P 9.862 -3.247 18.814"]}, "run_times": ["r²SCAN relaxation of the perfect crystal, in the DFT code (2 atoms): 7 s on 8 vCPUs (AMD EPYC).", "r²SCAN relaxation and single point of the perfect alloy, in the DFT code, 3 runs (144 atoms): 612 to 754 s each on 16 vCPUs (AMD EPYC 9755, Intel Xeon).", "r²SCAN relaxation and single point of the alloy, slipped on one plane, in the DFT code, 54 runs (144 atoms): 273 to 1,378 s each on 16 vCPUs (AMD EPYC, Intel Xeon).", "HSE06 single points on r²SCAN's structures, in the DFT code (144 atoms): 7,625 s on 32 vCPUs (AMD EPYC 9755).", "PBEsol search for the perfect crystal's volume, in the DFT code (2 atoms): 4 s on 8 vCPUs (AMD EPYC).", "PBEsol single points on r²SCAN's structures, in the DFT code, 19 runs (144 atoms): 98 to 290 s each on 16 vCPUs (AMD EPYC, AMD EPYC 9755, Intel Xeon, Intel Xeon Platinum 8488C)."]}